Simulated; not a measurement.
{"formula": "Co2Rh4Pt3", "space_group": "C2/m", "property": "orbital make-up of the electronic states", "method": {"name": "r²SCAN, with Löwdin's projections of the states", "program": "our DFT code", "known_error": "In our tests on 61 crystals, our DFT code and VASP agreed within 0.05 eV on a centre and 1 point on a share nine times in ten, but another choice of orbitals often changes a share by 10 to 60% of itself, and typically moves a centre by 0.1 eV, or by 0.3 for an early metal's d and 0.7 for a metal's p."}, "notes": ["Our DFT code projects the states on free atoms' orbitals, made orthogonal by Löwdin's method, and our own script averages over energy, so counts and shares are approximate.", "A shell's centre is the mean energy of the middle 80% of its filled states, over all its element's atoms, and its marks are the means around their 10% and 90% points. Its count includes its share of the bonds, so a formally empty shell has one too.", "Energies are from the Fermi level, and states are counted down to −12 eV. A shell may have gaps between its marks, so its centre is a mean and needn't be a level. Weight in a distant band can pull a mark far out, and the centre too.", "Densities of states are of both spins, and are converged to about 5%, except beside narrow peaks and in dips. Those at the Fermi level are averaged over about 0.1 eV, so beside a steep edge they take in its tail.", "The rest of the states lies in shells that aren't named, such as most elements' outer s, or in no orbital, as between the atoms. Most metals' empty p shells aren't projected on, so their neighbours' counts and shares take in part of that weight.", "These states are calculated without spin–orbit coupling, which would split Pt 5d.", "The remaining notes are on the crystal's structure and ground state.", "r²SCAN puts the magnetic metals Cr, Fe and Co too low in energy beside many of their compounds, so one that has been made can seem unstable, most of all where that element is among its competing phases.", "r²SCAN can give a metal moments that are too large, or that the real one lacks, and can choose the wrong order."], "values": {"filled_shells": {"Co 3d": {"electrons_per_atom": 7.6, "centre_eV": -2.91, "lower_mark_eV": -5.2, "upper_mark_eV": -0.6}, "Rh 4d": {"electrons_per_atom": 8.2, "centre_eV": -2.81, "lower_mark_eV": -5.6, "upper_mark_eV": -0.6}, "Pt 5d": {"electrons_per_atom": 8.9, "centre_eV": -3.84, "lower_mark_eV": -6.0, "upper_mark_eV": -1.0}}, "states_at_the_fermi_level_per_eV_per_atom": 1.02, "mean_states_per_eV_per_atom_in_ranges_from_the_fermi_level": {"−1.5 to 0 eV": 1.31, "−0.3 to 0 eV": 1.12, "0 to 0.3 eV": 0.99, "0 to 1.5 eV": 0.93}, "shares_at_the_fermi_level_percent": {"Rh 4d": 50, "Pt 5d": 23, "Co 3d": 20, "the rest": 6}, "states_at_the_fermi_level_per_eV_per_atom_of_its_element": {"Co 3d": 0.92, "Rh 4d": 1.16, "Pt 5d": 0.72}}, "structure": {"cell": {"a": 11.387, "b": 3.829, "c": 6.004, "beta": 108.22}, "sites": [["Co", "4i", 0.3276, 0, 0.9976], ["Rh", "4i", 0.2218, 0, 0.3249], ["Rh", "4i", 0.4426, 0, 0.6718], ["Pt", "2a", 0, 0, 0], ["Pt", "4i", 0.115, 0, 0.6737]], "relaxed_in": "r²SCAN", "starting_structure": "a calculated one from the Alexandria database"}, "ground_state": {"method": "r²SCAN", "program": "our DFT code", "energy_above_hull_meV_per_atom": 37, "magnetic_order": "ferromagnetic"}, "notes_on_the_results": {"notes": ["Within 1.5 eV of the Fermi level the density of states, per eV and atom and averaged over about 0.1 eV, is highest (1.42) at −0.65 eV. Within 1.5 eV of the Fermi level it is lowest (0.36) at the upper end of that range."]}, "run_times": {"this_property": ["Our DFT code, r²SCAN single point with density of states (9 atoms, 600 k-points, 3,888-point k-mesh for the density of states, spin-polarised): 3.0 min on 16 vCPUs (AMD EPYC)."]}}